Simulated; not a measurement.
{"formula": "BeH2", "space_group": "Ibam", "property": "the elastic constants, and the bulk, shear and Young's moduli", "method": {"name": "small strains, starting from the crystal as relaxed in MS2", "program": "VASP 6.6.1", "run_in": "MS2", "as_run": ["VASP strained the relaxed crystal, in MS2."], "by_quantity": ["bulk modulus: MS2, Hill's mean"], "in_general": "The cell is strained slightly along each independent direction, its atoms are relaxed, and the elastic constants are read from the stresses, in the ground state's own method and magnetic order. The moduli are Hill's means for a dense polycrystal at 0 K. They say how a perfect crystal gives at first, and nothing of when it yields or breaks. Our DFT code, VASP or ABINIT gives the forces and stresses, and our own scripts fit the constants to them. Outside our DFT code they also relax the atoms, and they correct VASP's stress for its cutoff."}, "notes": ["VASP strained the relaxed crystal, in MS2."], "structure": {"cell": {"a": 4.083, "b": 8.888, "c": 7.599}, "sites": [["Be", "4a", 0, 0, 0.25], ["Be", "8j", 0.1192, 0.168, 0], ["H", "8j", 0.2279, 0.8124, 0], ["H", "16k", 0.227, 0.0885, 0.152]], "relaxed_in": "MS2", "starting_structure": "a measured one from the Crystallography Open Database"}, "values": {"bulk_modulus_in_GPa": 26, "shear_modulus_in_GPa": 27, "Young's_modulus_in_GPa": 60}, "notes_on_the_results": {"notes": ["Elastic constants in GPa (atoms relaxed under strains of about 1%, x along a and y in the plane of a and b): C₁₁ = 49.4, C₁₂ = 0.7, C₁₃ = 2.1, C₂₂ = 73.7, C₂₃ = 12.5, C₃₃ = 96.0, C₄₄ = 33.8, C₅₅ = 14.7, C₆₆ = 25.3.", "A polycrystal, by Hill's mean: bulk modulus 26.4 GPa, shear modulus 26.7 GPa, Young's modulus 59.9 GPa, Poisson's ratio 0.12."]}, "run_times": {"this_calculation": ["The learned potential PET-OMat, finite-difference Hessian to precondition DFT's relaxation, 7 runs (18 atoms): 8 to 11 s each on 4 vCPUs (AMD EPYC), summing to 69 s.", "VASP, MS2 relaxation in a fixed cell for the elastic constants, 7 runs (18 atoms, 144 k-points): from 48 s (2 steps) to 1.7 min (4 steps) on 16 vCPUs (AMD EPYC), summing to 9.7 min.", "Together these used 2.7 vCPU-hours."]}}